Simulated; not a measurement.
{"series": "The ions of MnOClₙ, in the gas", "what_changes": "the number of Cl ligands, n", "about": "These values are gathered from the members' own records, and the series may have further members that aren't given here. A pair of members is compared in the methods that have both. The methods disagree on it if two put it in opposite orders, each by more than any stated margin, and it's otherwise too close to tell if one is within that margin. Signs are counted likewise. A percentage is null where the mean size is within the margin. Agreement between methods doesn't show that they're right.", "quantities": [{"quantity": "the vertical ionisation energy, in eV", "methods_and_checks": ["Single points in PySCF, in a triple-zeta basis with diffuse functions (quadruple zeta for CCSD(T)), on ωB97X-D3(BJ) structures, with a shared spin–orbit shift and, unless the value is vertical, zero-point energy. A member may never have been made. The check that follows covers only the members that are marked as within it. On 24 measured vertical ionisation energies of transition metals' compounds (d⁰ and d¹⁰ halides and oxides, metallocenes and two carbonyls), ωB97M-V is off by a mean of 0.22 eV (2.3%), which passes the limit of 5% that was set beforehand, as do its trends."], "members": [{"member": "MnO", "note": "It's within the check. In ωB97M-V, MnO⁺ at the neutral's structure is a mixture of spins (⟨S²⟩ is 6.64, against 6.00 for a pure quintet), and no energy is corrected for that.", "ωB97M-V": 8.66, "PBE0-D3(BJ)": 8.78, "r²SCAN-D4": 9.0, "B2GP-PLYP-D3(BJ)": 8.59, "CCSD(T)": 8.8}, {"member": "MnOCl", "note": "In ωB97M-V, MnOCl⁺ at the neutral's structure is a mixture of spins (⟨S²⟩ is 5.12, against 3.75 for a pure quartet), and no energy is corrected for that. In ωB97M-V, MnOCl is a mixture of spins (⟨S²⟩ is 6.78, against 6.00 for a pure quintet), and no energy is corrected for that.", "ωB97M-V": 10.58, "PBE0-D3(BJ)": 10.33, "r²SCAN-D4": 10.01, "B2GP-PLYP-D3(BJ)": 10.72, "CCSD(T)": 10.57}, {"member": "MnOCl2", "note": "In ωB97M-V, MnOCl2⁺ at the neutral's structure is a mixture of spins (⟨S²⟩ is 2.48, against 2.00 for a pure triplet), and no energy is corrected for that. In the reference determinant of CCSD(T), MnOCl2 is a mixture of spins (⟨S²⟩ is 4.33, against 3.75 for a pure quartet), which makes CCSD(T) and B2GP-PLYP-D3(BJ) less sure.", "ωB97M-V": 11.03, "PBE0-D3(BJ)": 10.79, "r²SCAN-D4": 10.26, "B2GP-PLYP-D3(BJ)": 10.98, "CCSD(T)": 10.74}], "agreement": {"margin": 0.05, "all methods": {"on_each_member's_sign": {"agree": 3, "disagree": 0}, "on_each_pair's_order": {"agree": 3, "disagree": 0}}, "PBE0-D3(BJ) against ωB97M-V": {"on_each_member's_sign": {"agree": 3, "disagree": 0}, "on_each_pair's_order": {"agree": 3, "disagree": 0}, "mean_difference": -0.123, "mean_absolute_difference_as_percent_of_the_mean_size": 2.0, "mean_absolute_difference_in_changes_between_members_as_percent_of_their_mean_size": 15.6}, "r²SCAN-D4 against ωB97M-V": {"on_each_member's_sign": {"agree": 3, "disagree": 0}, "on_each_pair's_order": {"agree": 3, "disagree": 0}, "mean_difference": -0.333, "mean_absolute_difference_as_percent_of_the_mean_size": 5.6, "mean_absolute_difference_in_changes_between_members_as_percent_of_their_mean_size": 46.8}, "B2GP-PLYP-D3(BJ) against ωB97M-V": {"on_each_member's_sign": {"agree": 3, "disagree": 0}, "on_each_pair's_order": {"agree": 3, "disagree": 0}, "mean_difference": 0.00667, "mean_absolute_difference_as_percent_of_the_mean_size": 0.9, "mean_absolute_difference_in_changes_between_members_as_percent_of_their_mean_size": 8.9}, "CCSD(T) against ωB97M-V": {"on_each_member's_sign": {"agree": 3, "disagree": 0}, "on_each_pair's_order": {"agree": 3, "disagree": 0}, "mean_difference": -0.0533, "mean_absolute_difference_as_percent_of_the_mean_size": 1.5, "mean_absolute_difference_in_changes_between_members_as_percent_of_their_mean_size": 18.1}}}, {"quantity": "the adiabatic ionisation energy, in eV", "methods_and_checks": ["Single points in PySCF, in a triple-zeta basis with diffuse functions (quadruple zeta for CCSD(T)), on ωB97X-D3(BJ) structures, with a shared spin–orbit shift and, unless the value is vertical, zero-point energy. A member may never have been made. Each ion has the lowest form that any start reached. Other isomers weren't searched for, and may lie lower. The check that follows covers only the members that are marked as within it. On 23 measured adiabatic ionisation energies of transition metals' compounds (small oxides, carbonyls, Cp compounds and three monofluorides), ωB97M-V is off by a mean of 0.22 eV (2.9%), which passes the limit of 5% that was set beforehand, as do its trends."], "members": [{"member": "MnO", "note": "In ωB97M-V, MnO⁺ is a mixture of spins (⟨S²⟩ is 6.81, against 6.00 for a pure quintet), and no energy is corrected for that.", "ωB97M-V": 8.49, "PBE0-D3(BJ)": 8.63, "r²SCAN-D4": 8.96, "B2GP-PLYP-D3(BJ)": 8.33, "CCSD(T)": 8.66}, {"member": "MnOCl", "note": "MnOCl⁺ has 1 new O–Cl contact at a bonding distance (1.70 Å). So this value isn't comparable with an intact ion's. The methods disagree on the spin of MnOCl⁺: the quartet is lower in r²SCAN-D4, by up to 0.55 eV. The relaxed MnOCl⁺ is taken as the sextet in every method. In r²SCAN-D4 the adiabatic ionisation energy is above the vertical one, by up to 0.13 eV in electronic energy, which a method's own lowest structures and states couldn't give. These are single points on ωB97X-D3(BJ)'s, so at least one of the two values is poor there. Its own record has more doubts.", "ωB97M-V": 9.89, "PBE0-D3(BJ)": 9.96, "r²SCAN-D4": 10.16, "B2GP-PLYP-D3(BJ)": 9.89, "CCSD(T)": 9.97}, {"member": "MnOCl2", "note": "MnOCl2⁺ has 1 new O–Cl contact at a bonding distance (1.65 Å). So this value isn't comparable with an intact ion's. In r²SCAN-D4 the adiabatic ionisation energy is above the vertical one, by up to 0.44 eV in electronic energy, which a method's own lowest structures and states couldn't give. These are single points on ωB97X-D3(BJ)'s, so at least one of the two values is poor there. In the reference determinant of CCSD(T), MnOCl2 is a mixture of spins (⟨S²⟩ is 4.33, against 3.75 for a pure quartet), which makes CCSD(T) and B2GP-PLYP-D3(BJ) less sure.", "ωB97M-V": 10.24, "PBE0-D3(BJ)": 10.25, "r²SCAN-D4": 10.69, "B2GP-PLYP-D3(BJ)": 10.0, "CCSD(T)": 10.58}], "agreement": {"margin": 0.05, "all methods": {"on_each_member's_sign": {"agree": 3, "disagree": 0}, "on_each_pair's_order": {"agree": 3, "disagree": 0}}, "PBE0-D3(BJ) against ωB97M-V": {"on_each_member's_sign": {"agree": 3, "disagree": 0}, "on_each_pair's_order": {"agree": 3, "disagree": 0}, "mean_difference": 0.0733, "mean_absolute_difference_as_percent_of_the_mean_size": 0.8, "mean_absolute_difference_in_changes_between_members_as_percent_of_their_mean_size": 7.4}, "r²SCAN-D4 against ωB97M-V": {"on_each_member's_sign": {"agree": 3, "disagree": 0}, "on_each_pair's_order": {"agree": 3, "disagree": 0}, "mean_difference": 0.397, "mean_absolute_difference_as_percent_of_the_mean_size": 4.2, "mean_absolute_difference_in_changes_between_members_as_percent_of_their_mean_size": 11.4}, "B2GP-PLYP-D3(BJ) against ωB97M-V": {"on_each_member's_sign": {"agree": 3, "disagree": 0}, "on_each_pair's_order": {"agree": 3, "disagree": 0}, "mean_difference": -0.133, "mean_absolute_difference_as_percent_of_the_mean_size": 1.4, "mean_absolute_difference_in_changes_between_members_as_percent_of_their_mean_size": 13.7}, "CCSD(T) against ωB97M-V": {"on_each_member's_sign": {"agree": 3, "disagree": 0}, "on_each_pair's_order": {"agree": 3, "disagree": 0}, "mean_difference": 0.197, "mean_absolute_difference_as_percent_of_the_mean_size": 2.1, "mean_absolute_difference_in_changes_between_members_as_percent_of_their_mean_size": 14.9}}}, {"quantity": "the adiabatic electron affinity, in eV", "methods_and_checks": ["Single points in PySCF, in a triple-zeta basis with diffuse functions (quadruple zeta for CCSD(T)), on ωB97X-D3(BJ) structures, with a shared spin–orbit shift and, unless the value is vertical, zero-point energy. A member may never have been made. Each ion has the lowest form that any start reached. Other isomers weren't searched for, and may lie lower. The check that follows covers only the members that are marked as within it. On 36 measured adiabatic electron affinities of transition metals' compounds (mostly oxides and carbonyls, with only two halides), ωB97M-V is off by a mean of 0.20 eV (9.8%), which passes the limit of 12% that was set beforehand, as do its trends."], "members": [{"member": "MnO", "note": "In the reference determinant of CCSD(T), MnO⁻ is a mixture of spins (⟨S²⟩ is 6.64, against 6.00 for a pure quintet), which makes CCSD(T) and B2GP-PLYP-D3(BJ) less sure.", "ωB97M-V": 1.48, "PBE0-D3(BJ)": 1.17, "r²SCAN-D4": 1.08, "B2GP-PLYP-D3(BJ)": 1.56, "CCSD(T)": 1.37}, {"member": "MnOCl", "note": "In ωB97M-V, MnOCl is a mixture of spins (⟨S²⟩ is 6.78, against 6.00 for a pure quintet), and no energy is corrected for that.", "ωB97M-V": 2.6, "PBE0-D3(BJ)": 2.57, "r²SCAN-D4": 2.71, "B2GP-PLYP-D3(BJ)": 2.81, "CCSD(T)": 2.75}, {"member": "MnOCl2", "note": "CCSD(T) is unsure, since its triples move it by 0.69 eV for this value. In the reference determinant of CCSD(T), MnOCl2 is a mixture of spins (⟨S²⟩ is 4.33, against 3.75 for a pure quartet), which makes CCSD(T) and B2GP-PLYP-D3(BJ) less sure. Its own record has more doubts.", "ωB97M-V": 3.65, "PBE0-D3(BJ)": 3.41, "r²SCAN-D4": 2.91, "B2GP-PLYP-D3(BJ)": 3.84, "CCSD(T)": 3.39}], "agreement": {"margin": 0.05, "all methods": {"on_each_member's_sign": {"agree": 3, "disagree": 0}, "on_each_pair's_order": {"agree": 3, "disagree": 0}}, "PBE0-D3(BJ) against ωB97M-V": {"on_each_member's_sign": {"agree": 3, "disagree": 0}, "on_each_pair's_order": {"agree": 3, "disagree": 0}, "mean_difference": -0.193, "mean_absolute_difference_as_percent_of_the_mean_size": 7.5, "mean_absolute_difference_in_changes_between_members_as_percent_of_their_mean_size": 12.9}, "r²SCAN-D4 against ωB97M-V": {"on_each_member's_sign": {"agree": 3, "disagree": 0}, "on_each_pair's_order": {"agree": 3, "disagree": 0}, "mean_difference": -0.343, "mean_absolute_difference_as_percent_of_the_mean_size": 16.2, "mean_absolute_difference_in_changes_between_members_as_percent_of_their_mean_size": 39.2}, "B2GP-PLYP-D3(BJ) against ωB97M-V": {"on_each_member's_sign": {"agree": 3, "disagree": 0}, "on_each_pair's_order": {"agree": 3, "disagree": 0}, "mean_difference": 0.16, "mean_absolute_difference_as_percent_of_the_mean_size": 6.2, "mean_absolute_difference_in_changes_between_members_as_percent_of_their_mean_size": 6.0}, "CCSD(T) against ωB97M-V": {"on_each_member's_sign": {"agree": 3, "disagree": 0}, "on_each_pair's_order": {"agree": 3, "disagree": 0}, "mean_difference": -0.0733, "mean_absolute_difference_as_percent_of_the_mean_size": 6.7, "mean_absolute_difference_in_changes_between_members_as_percent_of_their_mean_size": 18.9}}}, {"quantity": "the peak of the total cross section for ionisation by electrons, in Å²", "methods_and_checks": ["The binary-encounter-Bethe (BEB) model, on PySCF's Hartree–Fock orbitals with its threshold moved to DFT's ionisation energy, or on G₀W₀'s levels from ωB97X-D3(BJ). Both have core potentials beyond Ne. On 1 measured peak cross section of a transition metal's compound, BEB on Hartree–Fock's levels is off by 0.30 Å² (2.0%), but that is too few to judge."], "members": [{"member": "MnO", "BEB on Hartree–Fock's levels": 5.17, "BEB on G₀W₀'s levels": 6.19}, {"member": "MnOCl", "note": "In ωB97M-V, MnOCl is a mixture of spins (⟨S²⟩ is 6.78, against 6.00 for a pure quintet), and no energy is corrected for that.", "BEB on Hartree–Fock's levels": 7.4, "BEB on G₀W₀'s levels": 8.41}, {"member": "MnOCl2", "note": "In the reference determinant of CCSD(T), MnOCl2 is a mixture of spins (⟨S²⟩ is 4.33, against 3.75 for a pure quartet), which makes CCSD(T) and B2GP-PLYP-D3(BJ) less sure.", "BEB on Hartree–Fock's levels": 9.79, "BEB on G₀W₀'s levels": 11.1}], "agreement": {"BEB on G₀W₀'s levels against BEB on Hartree–Fock's levels": {"on_each_member's_sign": {"agree": 3, "disagree": 0}, "on_each_pair's_order": {"agree": 3, "disagree": 0}, "mean_difference": 1.11, "mean_absolute_difference_as_percent_of_the_mean_size": 14.9, "mean_absolute_difference_in_changes_between_members_as_percent_of_their_mean_size": 6.5}}}, {"quantity": "the mean static electronic polarisability, in Å³", "methods_and_checks": ["ωB97M-V without its VV10 term, in PySCF, with all electrons in x2c-TZVPPall and diffuse functions. The polarisability is the electronic part alone, from the dipole in small static fields. The check that follows covers only the members that are marked as within it. On 16 measured polarisabilities (of hydrides, halides, three metallocenes and OsO4), ωB97M-V is off by a mean of 0.31 Å³ (3.6%), which passes the limit of 6% that was set beforehand, as do its trends."], "members": [{"member": "MnO", "ωB97M-V": 7.15}, {"member": "MnOCl", "note": "In ωB97M-V, MnOCl is a mixture of spins (⟨S²⟩ is 6.78, against 6.00 for a pure quintet), and no energy is corrected for that.", "ωB97M-V": 6.79}, {"member": "MnOCl2", "note": "In the reference determinant of CCSD(T), MnOCl2 is a mixture of spins (⟨S²⟩ is 4.33, against 3.75 for a pure quartet), which makes CCSD(T) and B2GP-PLYP-D3(BJ) less sure.", "ωB97M-V": 9.49}]}]}